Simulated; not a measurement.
{"formula": "Ba2CdB6O12", "space_group": "R-3", "property": "phonon spectrum", "method": {"name": "harmonic phonons by finite displacements in r²SCAN", "program": "The DFT code for the forces and phonopy 4.13 for the interpolation, with our own scripts for the force constants and sums", "known_error": "In our tests of r²SCAN on insulators without moments, the highest optical frequency at Γ, without any longitudinal shift, was typically 1.3% from the measured one (91 crystals) and the entropy at 298 K 1.2% (62), with nine in ten within about 6 and 4%, but one soft polar mode was 30% too low."}, "notes": ["The force constants are from frozen waves at 4 distinct wavevectors, on a superlattice that is at least 14 Å across.", "The LO–TO splitting is from Born charges and ε∞ found by perturbation theory with r²SCAN.", "The sums over the modes are given whether or not the crystal survives to each temperature, and leave out anharmonicity and thermal expansion.", "An instability between the calculated wavevectors could be missed, as could a weak one to a uniform strain.", "The Debye temperature is that of a Debye spectrum with the same mean frequency, and can lie far from the usual one, which rests on the sound waves.", "The dispersion's lines are in the reciprocal axes of the conventional cell, and run from Γ up to the wave that doubles the primitive cell. A point with * is interpolated, which is least sure for the lowest branches, and can make a real mode imaginary. At ζ = 0 the longitudinal modes have their shift for that direction.", "Wavevectors q are in the reciprocal axes of the conventional cell.", "The remaining notes are on the crystal's structure and ground state.", "The gap in r²SCAN is typically 20 to 30% too narrow, by our tests."], "values": {"has_imaginary_modes": false, "highest_frequency_cm-1": 1537, "optical_frequencies_at_gamma_cm-1": [89, 95, 95, 97, 97, 116, 122, 122, 134, 134, 142, 142, 142, 147, 164, 164, 194, 219, 219, 220, 229, 229, 267, 323, 404, 404, 406, 406, 485, 485, 490, 490, 602, 604, 640, 647, 682, 682, 701, 701, 704, 750, 781, 782, 965, 965, 972, 972, 1118, 1118, 1238, 1238, 1243, 1243, 1405, 1405, 1406, 1406, 1507, 1535], "frequencies_at_zone_boundary_cm-1": {"q = (1/2, 0, 1/2)": [41, 74, 75, 83, 93, 96, 96, 103, 118, 122, 131, 135, 138, 142, 150, 154, 163, 170, 174, 187, 191, 209, 239, 241, 244, 270, 279, 404, 406, 417, 418, 482, 483, 491, 492, 603, 607, 636, 638, 681, 685, 700, 703, 712, 748, 781, 782, 966, 969, 972, 975, 1118, 1118, 1236, 1243, 1246, 1294, 1400, 1408, 1424, 1489, 1512, 1535], "q = (0, 0, 3/2)": [44, 44, 53, 53, 81, 92, 106, 106, 114, 114, 127, 136, 136, 143, 143, 156, 156, 159, 159, 184, 196, 196, 229, 247, 247, 308, 320, 401, 401, 409, 409, 487, 487, 488, 488, 598, 607, 643, 644, 682, 682, 702, 702, 736, 760, 781, 782, 966, 966, 970, 970, 1117, 1118, 1222, 1222, 1261, 1261, 1396, 1396, 1417, 1417, 1523, 1528], "q = (0, 1/2, 1)": [62, 73, 74, 79, 88, 91, 102, 106, 107, 116, 126, 135, 141, 149, 150, 154, 166, 166, 181, 181, 194, 216, 226, 232, 251, 269, 288, 402, 407, 410, 422, 480, 485, 491, 491, 603, 608, 636, 636, 680, 687, 700, 704, 718, 749, 781, 782, 966, 970, 971, 974, 1118, 1118, 1221, 1253, 1268, 1278, 1401, 1404, 1429, 1460, 1518, 1530]}, "dispersion_cm-1": {"(ζ, 0, 0)": {"ζ = 0": [0, 0, 0, 89, 95, 96, 97, 97, 116, 122, 128, 134, 134, 142, 142, 142, 147, 164, 193, 210, 219, 219, 220, 229, 235, 267, 323, 404, 404, 406, 418, 485, 485, 490, 491, 602, 604, 640, 647, 682, 682, 701, 702, 704, 750, 781, 782, 965, 968, 972, 972, 1118, 1118, 1238, 1238, 1243, 1295, 1405, 1405, 1406, 1507, 1520, 1535], "ζ = 3/4*": [57, 58, 69, 70, 82, 91, 102, 105, 108, 115, 130, 137, 138, 144, 146, 154, 158, 161, 174, 188, 203, 208, 212, 244, 252, 287, 302, 402, 405, 411, 416, 483, 484, 486, 491, 601, 609, 639, 641, 681, 684, 701, 704, 724, 752, 781, 782, 966, 968, 971, 974, 1117, 1118, 1229, 1233, 1256, 1281, 1398, 1409, 1416, 1444, 1516, 1532], "ζ = 3/2": [62, 73, 74, 79, 88, 91, 102, 106, 107, 116, 126, 135, 141, 149, 150, 154, 166, 166, 181, 181, 194, 216, 226, 232, 251, 269, 288, 402, 407, 410, 422, 480, 485, 491, 491, 603, 608, 636, 636, 680, 687, 700, 704, 718, 749, 781, 782, 966, 970, 971, 974, 1118, 1118, 1221, 1253, 1268, 1278, 1401, 1404, 1429, 1460, 1518, 1530]}, "(ζ, ζ, 0)": {"ζ = 0": [0, 0, 0, 89, 95, 96, 97, 97, 116, 122, 128, 134, 134, 142, 142, 142, 147, 164, 193, 210, 219, 219, 220, 229, 235, 267, 323, 404, 404, 406, 418, 485, 485, 490, 491, 602, 604, 640, 647, 682, 682, 701, 702, 704, 750, 781, 782, 965, 968, 972, 972, 1118, 1118, 1238, 1238, 1243, 1295, 1405, 1405, 1406, 1507, 1520, 1535], "ζ = 1/3*": [50, 69, 79, 87, 90, 94, 95, 112, 117, 124, 130, 130, 141, 143, 150, 161, 166, 169, 174, 182, 186, 217, 220, 248, 253, 262, 279, 405, 407, 411, 422, 485, 486, 488, 490, 602, 608, 633, 635, 680, 685, 700, 705, 714, 748, 781, 782, 967, 970, 973, 975, 1118, 1118, 1229, 1246, 1266, 1284, 1401, 1404, 1427, 1479, 1513, 1533], "ζ = 1/2": [62, 73, 74, 79, 88, 91, 102, 106, 107, 116, 126, 135, 141, 149, 150, 154, 166, 166, 181, 181, 194, 216, 226, 232, 251, 269, 288, 402, 407, 410, 422, 480, 485, 491, 491, 603, 608, 636, 636, 680, 687, 700, 704, 718, 749, 781, 782, 966, 970, 971, 974, 1118, 1118, 1221, 1253, 1268, 1278, 1401, 1404, 1429, 1460, 1518, 1530]}, "(0, 0, ζ)": {"ζ = 0": [0, 0, 0, 89, 95, 95, 97, 97, 122, 122, 134, 134, 142, 142, 142, 142, 147, 164, 164, 193, 219, 219, 223, 229, 229, 315, 323, 404, 404, 406, 406, 485, 485, 490, 490, 602, 604, 640, 647, 682, 682, 701, 701, 749, 750, 781, 782, 965, 965, 972, 972, 1118, 1118, 1238, 1238, 1243, 1243, 1405, 1405, 1406, 1406, 1507, 1535], "ζ = 3/4*": [24, 24, 53, 74, 74, 90, 107, 107, 111, 111, 136, 140, 140, 143, 145, 149, 149, 163, 163, 189, 203, 203, 226, 241, 241, 311, 322, 402, 402, 408, 408, 485, 485, 489, 489, 600, 606, 641, 646, 682, 682, 702, 702, 740, 758, 781, 782, 965, 965, 971, 971, 1117, 1118, 1227, 1227, 1255, 1255, 1399, 1399, 1414, 1414, 1513, 1533], "ζ = 3/2": [44, 44, 53, 53, 81, 92, 106, 106, 114, 114, 127, 136, 136, 143, 143, 156, 156, 159, 159, 184, 196, 196, 229, 247, 247, 308, 320, 401, 401, 409, 409, 487, 487, 488, 488, 598, 607, 643, 644, 682, 682, 702, 702, 736, 760, 781, 782, 966, 966, 970, 970, 1117, 1118, 1222, 1222, 1261, 1261, 1396, 1396, 1417, 1417, 1523, 1528]}}, "density_of_states": {"bin_width_cm-1": 100, "percent_of_modes": [11, 22, 9, 1, 13, 0, 9, 9, 0, 6, 0, 3, 6, 1, 6, 3]}, "mean_frequency_cm-1": 569, "mean_frequency_by_element_cm-1": {"Ba": 97, "Cd": 127, "B": 907, "O": 515}, "debye_temperature_of_the_mean_frequency_K": 1092, "widest_gap_cm-1": 183, "branch_groups": [{"branches": 27, "range_cm-1": [0, 323], "kinetic_energy_percent": {"O": 57, "Ba": 22, "Cd": 11}}, {"branches": 4, "range_cm-1": [401, 422], "kinetic_energy_percent": {"O": 97}}, {"branches": 4, "range_cm-1": [479, 492], "kinetic_energy_percent": {"O": 79, "B": 21}}, {"branches": 2, "range_cm-1": [598, 609], "kinetic_energy_percent": {"O": 67, "B": 32}}, {"branches": 2, "range_cm-1": [633, 647], "kinetic_energy_percent": {"O": 74, "B": 25}}, {"branches": 2, "range_cm-1": [680, 687], "kinetic_energy_percent": {"B": 85, "O": 15}}, {"branches": 4, "range_cm-1": [700, 760], "kinetic_energy_percent": {"B": 77, "O": 23}}, {"branches": 2, "range_cm-1": [781, 782], "kinetic_energy_percent": {"O": 99}}, {"branches": 4, "range_cm-1": [965, 975], "kinetic_energy_percent": {"O": 86, "B": 14}}, {"branches": 2, "range_cm-1": [1117, 1118], "kinetic_energy_percent": {"B": 52, "O": 48}}, {"branches": 4, "range_cm-1": [1221, 1295], "kinetic_energy_percent": {"B": 67, "O": 33}}, {"branches": 6, "range_cm-1": [1396, 1537], "kinetic_energy_percent": {"B": 73, "O": 27}}], "zero_point_energy_meV_per_atom": 105.8, "vibrational_free_energy_meV_per_atom": {"50 K": 106, "100 K": 104, "200 K": 94, "298 K": 79, "600 K": 3, "1000 K": -146}, "vibrational_entropy_J_per_K_mol_atoms": {"50 K": 1.7, "100 K": 5.5, "200 K": 12.2, "298 K": 17.6, "600 K": 30.0, "1000 K": 41.2}, "isochoric_heat_capacity_J_per_K_mol_atoms": {"50 K": 3.5, "100 K": 7.5, "200 K": 12.0, "298 K": 15.0, "600 K": 20.4, "1000 K": 23.0}, "isochoric_specific_heat_at_298_K_J_per_g_K": 0.49, "mean_on_site_force_constant_N_per_m": {"Ba": 92, "Cd": 138, "B": 651, "O": 390}, "rms_displacement_along_one_axis_at_298_K_Å": {"Ba": 0.098, "Cd": 0.093, "B": 0.097, "O": 0.114}, "rms_displacement_along_one_axis_at_0_K_Å": {"Ba": 0.038, "Cd": 0.038, "B": 0.056, "O": 0.063}, "rms_displacement_by_axis_at_298_K_Å": {"Ba": {"c": 0.111, "perpendicular to c": 0.092}, "Cd": {"c": 0.099, "perpendicular to c": 0.091}, "B": {"c": 0.118, "perpendicular to c": 0.085}, "O": {"c": 0.152, "perpendicular to c": 0.088}}}, "structure": {"cell": {"a": 7.161, "c": 17.268}, "sites": [["Ba", "6c", 0, 0, 0.2092], ["Cd", "3a", 0, 0, 0], ["B", "18f", 0.0478, 0.2187, 0.5861], ["O", "18f", 0.0008, 0.2488, 0.9141], ["O", "18f", 0.0455, 0.211, 0.4119]], "relaxed_in": "r²SCAN", "starting_structure": "a calculated one from the Materials Project"}, "ground_state": {"method": "r²SCAN", "program": "dft", "energy_above_hull_meV_per_atom": 0, "magnetic_order": "none"}, "notes_on_the_results": {"notes": ["The optical frequencies at Γ are without the shift of the longitudinal modes, which takes none above the highest.", "The zone's boundary is listed only where a wave doubles the cell. The softest mode there has 53% of its kinetic energy on Ba, 25% on O and 18% on Cd, and moves the atoms mostly along c. O moves furthest."]}, "run_times": {"this_property": ["r²SCAN single point (21 atoms, 4×4×4 k-mesh): 15 s on 4 vCPUs (AMD EPYC).", "r²SCAN single point, 101 runs: from 6 s (21 atoms, 4×4×4 k-mesh) to 22 s (42 atoms, 32 k-points) on 16 vCPUs (AMD EPYC), summing to 25 min.", "r²SCAN DFPT permittivity and Born charges with their ground state (21 atoms, 50 k-points, further k-points of its own for the field's response): 7 s on 16 vCPUs (AMD EPYC).", "phonopy, phonon spectrum and thermal properties from given force constants (21 atoms): 4 s on 4 vCPUs (AMD EPYC).", "phonopy, phonon density of states from given force constants (21 atoms): 3 s on 4 vCPUs (AMD EPYC).", "phonopy, phonon dispersion from given force constants (21 atoms): 2 s on 4 vCPUs (AMD EPYC).", "Together these used 6.6 vCPU-hours."]}}